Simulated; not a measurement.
{"conductor": "Pt (fcc)", "space_group": "Fm-3m (225)", "shape": "a free-standing (111) film", "atoms_in_the_bare_cut's_repeat": "Pt5", "cover_on_the_upper_face": "N", "nominal_thickness_nm_at_PBEsol's_lattice": 1.13, "series": ["The (111) films of Pt (fcc), with N on the upper face", "Covers on the 1.13 nm (111) film of Pt (fcc)"], "about": "The ballistic conductance counts the channels that are open along the current, with the atoms at rest. It's the most that this perfect periodic structure could pass, with ideal contacts, and isn't a resistivity: a real line conducts far less once it's longer than a mean free path, and roughness can scatter its surface's states most.", "method": "Plane-wave PAW DFT in VASP, in PBEsol, r²SCAN, RPBE and PBEsol+SOC, at 450 eV, with the datasets N and Pt, about 13 Å of vacuum and no dipole correction. The structure is PBEsol's, and in r²SCAN and RPBE it's scaled evenly to that method's own bulk volume, without being relaxed again. PBEsol+SOC adds spin–orbit coupling to PBEsol's converged potential, without further self-consistency. The self-consistent run, which gives the work function, has a Gaussian smearing of 0.06 eV, and k-points that span 60 Å or more. In its fixed potential we took the bands and their slopes at 1530 k-points in PBEsol, on a mesh that is 3 times as fine near the Fermi level. Our own script then continued each level linearly across its cell of that mesh, found the chemical potential at 300 K, and averaged the number of open channels over the electrons' energies. The bulk's values are calculated likewise, along the same direction. The nominal thickness is that of a layer that holds the conductor's atoms at the bulk's mean volume for an atom. The adsorption energy is over the bare film and half of a molecule of N2, at 0 K and with no zero-point energy, so a negative one binds. 1 fΩ m² is 10⁻¹⁵ Ω m², and one quantum is 77.5 µS.", "structure_found_by": "It's a flat cut through the crystal. It keeps PBEsol's bulk lattice along its plane, in the shortest repeat. PBEsol relaxed all its atoms, both as cut and from a shaken start with no symmetry. The shaken one ended no lower, to within 4 meV, so PBEsol then relaxed the other. Longer repeats and other packings weren't searched, so it needn't be the lowest form, and a real film might reconstruct or break up. One N atom in each 2 of those repeats was then set on the upper face at 6 places in turn, and the whole film was shaken and relaxed in PBEsol. Those ended up to 0.24 eV apart, and PBEsol relaxed the lowest, in any symmetry that it nearly had and that cost it no energy. It did the same for the next that was over 0.02 eV higher, and this is the lower of the two. Other coverages, other orders and starts beneath the face weren't tried. The cover has one atom in every 2 repeats of the bare film, or 7.5 per nm². It's perfectly ordered, so it changes the bands but scatters nothing. Its atoms lie 2.8 Å apart, in rows that are 4.8 Å apart and run at 60° to [10-1] and 30° to [1-21]. PBEsol's relaxation has 0.1 eV of smearing, and k-points that span 40 Å or more. With those it also tried a start with parallel moments and one with mixed signs. No moment of 0.1 μB stayed that lowers the cell by 3 meV, so the final runs start with no spin.", "tests": "Our sums gave free electrons' exact conductance within 1% in one, two and three dimensions, but they can miscount at a node or a small gap, usually upwards, unless the mesh there is very fine. Several metals' bulk conductances are within about 1% of those that a second code, our DFT code, gave by another method, and CoSi's and CuAl2's within 3%. A finer mesh moved most tested bulks' by at most about 1%. In seven films, of Cu, Ru, Mo, NiAl, MoP, CoSi and NbAs, a cutoff of 600 eV, 5 Å more vacuum, denser k-points or a finer mesh for the bands moved r²SCAN's conductance by at most 1.1%, its excess energy by 0.4% and its work function by 0.03 eV (0.7%). ", "lab_check": "The conductance hasn't been checked against measurements. The work functions missed our check, on 24 clean faces of ten elements, in films of 1.5 nm or more, against Derry, Kern and Worth's recommended values (as arXiv:1902.07811 quotes them). On average r²SCAN's were 0.28 eV (5.9%) off, PBEsol's 0.20 eV (4.2%) and RPBE's 0.41 eV (8.7%), mostly too low, where our mark was 5%. Their changes between faces were 38 to 43% off, against a mark of 35%, though about 89% had the right sign.", "doubts": ["Some of these results are doubtful; see the notes after them."], "results": {"PBEsol": {"ballistic_conductance_along": {"[10-1]": {"in_quanta_of_2e2_over_h_per_nm_of_width": 18.4, "per_area_of_the_cross_section_per_fOhm_m2": 1.26, "the_bulk's_per_fOhm_m2": 2.14, "over_the_bulk's": 0.589, "over_the_bare_film's": 0.647, "quanta_with_the_chemical_potential_shifted_by_eV": {"-0.2": 19.4, "-0.1": 20.2, "+0.1": 16.0, "+0.2": 13.5}, "conductivity_over_the_bulk's_if_all_states_had_one_lifetime": 0.383}, "[1-21]": {"in_quanta_of_2e2_over_h_per_nm_of_width": 18.8, "per_area_of_the_cross_section_per_fOhm_m2": 1.29, "the_bulk's_per_fOhm_m2": 2.17, "over_the_bulk's": 0.595, "over_the_bare_film's": 0.692, "quanta_with_the_chemical_potential_shifted_by_eV": {"-0.2": 19.3, "-0.1": 19.8, "+0.1": 16.4, "+0.2": 14.6}, "conductivity_over_the_bulk's_if_all_states_had_one_lifetime": 0.429}}, "density_of_states_at_the_chemical_potential_per_eV_and_atom_of_the_conductor": 1.79, "the_bulk's_density_of_states": 2.0, "mean_of_the_two_faces'_work_functions_eV": 6.03, "adsorption_energy_eV_per_atom": 0.5}, "r²SCAN": {"lengths_scaled_by": 1.0068, "ballistic_conductance_along": {"[10-1]": {"in_quanta_of_2e2_over_h_per_nm_of_width": 17.6, "per_area_of_the_cross_section_per_fOhm_m2": 1.2, "the_bulk's_per_fOhm_m2": 2.03, "over_the_bulk's": 0.588, "over_the_bare_film's": 0.647, "quanta_with_the_chemical_potential_shifted_by_eV": {"-0.2": 18.7, "-0.1": 19.4, "+0.1": 15.7, "+0.2": 13.4}, "conductivity_over_the_bulk's_if_all_states_had_one_lifetime": 0.382}, "[1-21]": {"in_quanta_of_2e2_over_h_per_nm_of_width": 18.1, "per_area_of_the_cross_section_per_fOhm_m2": 1.23, "the_bulk's_per_fOhm_m2": 2.06, "over_the_bulk's": 0.599, "over_the_bare_film's": 0.698, "quanta_with_the_chemical_potential_shifted_by_eV": {"-0.2": 18.8, "-0.1": 19.5, "+0.1": 16.2, "+0.2": 14.5}, "conductivity_over_the_bulk's_if_all_states_had_one_lifetime": 0.432}}, "density_of_states_at_the_chemical_potential_per_eV_and_atom_of_the_conductor": 1.64, "the_bulk's_density_of_states": 1.97, "mean_of_the_two_faces'_work_functions_eV": 6.05, "adsorption_energy_eV_per_atom": 0.7}, "RPBE": {"lengths_scaled_by": 1.0189, "ballistic_conductance_along": {"[10-1]": {"in_quanta_of_2e2_over_h_per_nm_of_width": 17.8, "per_area_of_the_cross_section_per_fOhm_m2": 1.2, "the_bulk's_per_fOhm_m2": 2.01, "over_the_bulk's": 0.595, "over_the_bare_film's": 0.653, "quanta_with_the_chemical_potential_shifted_by_eV": {"-0.2": 18.7, "-0.1": 19.6, "+0.1": 15.3, "+0.2": 12.6}, "conductivity_over_the_bulk's_if_all_states_had_one_lifetime": 0.384}, "[1-21]": {"in_quanta_of_2e2_over_h_per_nm_of_width": 18.2, "per_area_of_the_cross_section_per_fOhm_m2": 1.22, "the_bulk's_per_fOhm_m2": 2.04, "over_the_bulk's": 0.6, "over_the_bare_film's": 0.697, "quanta_with_the_chemical_potential_shifted_by_eV": {"-0.2": 18.8, "-0.1": 19.5, "+0.1": 15.8, "+0.2": 13.7}, "conductivity_over_the_bulk's_if_all_states_had_one_lifetime": 0.43}}, "density_of_states_at_the_chemical_potential_per_eV_and_atom_of_the_conductor": 1.92, "the_bulk's_density_of_states": 2.21, "mean_of_the_two_faces'_work_functions_eV": 5.81, "adsorption_energy_eV_per_atom": 1.01}, "PBEsol+SOC": {"ballistic_conductance_along": {"[10-1]": {"in_quanta_of_2e2_over_h_per_nm_of_width": 15.6, "per_area_of_the_cross_section_per_fOhm_m2": 1.07, "the_bulk's_per_fOhm_m2": 1.76, "over_the_bulk's": 0.608, "over_the_bare_film's": 0.684, "quanta_with_the_chemical_potential_shifted_by_eV": {"-0.2": 16.6, "-0.1": 16.5, "+0.1": 13.8, "+0.2": 12.2}, "conductivity_over_the_bulk's_if_all_states_had_one_lifetime": 0.416}, "[1-21]": {"in_quanta_of_2e2_over_h_per_nm_of_width": 16.5, "per_area_of_the_cross_section_per_fOhm_m2": 1.13, "the_bulk's_per_fOhm_m2": 1.77, "over_the_bulk's": 0.635, "over_the_bare_film's": 0.746, "quanta_with_the_chemical_potential_shifted_by_eV": {"-0.2": 17.1, "-0.1": 17.2, "+0.1": 14.7, "+0.2": 13.4}, "conductivity_over_the_bulk's_if_all_states_had_one_lifetime": 0.475}}, "density_of_states_at_the_chemical_potential_per_eV_and_atom_of_the_conductor": 1.53, "the_bulk's_density_of_states": 1.74}}, "agreement_on_the_conductance_per_area": {"[10-1]": {"range_across_methods_as_percent_of_their_mean": 16, "it_is": "below the bulk's in every method"}, "[1-21]": {"range_across_methods_as_percent_of_their_mean": 13, "it_is": "below the bulk's in every method"}}, "inside_the_film": {"about": "In PBEsol. The shares of the conductance along [10-1] weigh each state by its projections on the atoms' spheres, which favour d orbitals.", "layers": 5, "spacings_of_the_top_layers_in_the_bulk_and_here_A": [[2.262, 2.339], [2.262, 2.274], [2.262, 2.256]], "the_cover": {"atoms_per_nm2": 7.5, "height_over_the_conductor's_highest_atom_A": 1.07, "bonds_within_1.25_times_its_shortest_A": {"Pt": [1.93, 1.98, 1.98]}, "percent_of_the_conductance": 1.5}, "percent_of_the_conductance_by_layer_from_the_top": [["Pt2", 8.3], ["Pt2", 18.5], ["Pt2", 22.9], ["Pt2", 26.3], ["Pt2", 22.6]]}, "structure_in_PBEsol": {"repeat_A": [[4.1548, 2.3988, 0.0], [-1.3849, 2.3988, 0.0]], "currents'_directions": {"[10-1]": [1.0, 0.0, 0.0], "[1-21]": [0.0, -1.0, 0.0]}, "atoms_A": [["Pt", 1.58, 0.912, 7.51], ["Pt", 0.169, 0.097, 9.766], ["Pt", 2.902, 1.675, 12.029], ["Pt", 1.49, 0.86, 14.358], ["Pt", 0.074, 0.042, 16.598], ["Pt", 2.952, 3.303, 7.497], ["Pt", 1.553, 2.496, 9.793], ["Pt", 4.295, 4.079, 12.041], ["Pt", 2.875, 3.259, 14.26], ["Pt", 1.419, 2.418, 16.698], ["N", -1.251, -0.722, 17.771]]}, "notes_on_the_results": {"doubts": ["In PBEsol the cover is unstable to its molecules at this coverage."]}, "run_times": ["PBEsol relaxation of a bulk crystal, in VASP, 2 runs (1 atoms): 8 to 11 s each on 16 vCPUs (AMD EPYC).", "PBEsol bands of a bulk crystal, in VASP (1 atoms): 111 s on 16 vCPUs (AMD EPYC).", "r²SCAN relaxation of a bulk crystal, in VASP, 2 runs (1 atoms): 14 to 28 s each on 16 vCPUs (AMD EPYC).", "r²SCAN bands of a bulk crystal, in VASP (1 atoms): 319 s on 16 vCPUs (AMD EPYC).", "RPBE relaxation of a bulk crystal, in VASP, 2 runs (1 atoms): 6 to 22 s each on 16 vCPUs (AMD EPYC).", "RPBE bands of a bulk crystal, in VASP (1 atoms): 39 s on 16 vCPUs (AMD EPYC).", "PBEsol bands with spin–orbit coupling of a bulk crystal, in VASP (1 atoms): 564 s on 16 vCPUs (AMD EPYC).", "PBEsol relaxation of a film, in VASP, 13 runs (5 to 11 atoms): 29 to 1,923 s each on 16 vCPUs (AMD EPYC, Intel Xeon).", "PBEsol single point of a film, in VASP, 7 runs (5 to 11 atoms): 47 to 453 s each on 16 vCPUs (AMD EPYC, Intel Xeon).", "PBEsol bands of a film, in VASP, 2 runs (5 to 11 atoms): 422 to 4,031 s each on 16 vCPUs (AMD EPYC, Intel Xeon).", "PBEsol single point of a bulk crystal, in VASP (1 atoms): 41 s on 16 vCPUs (AMD EPYC).", "r²SCAN bands of a film, in VASP, 2 runs (5 to 11 atoms): 993 to 3,319 s each on 16 vCPUs (AMD EPYC).", "r²SCAN single point of a bulk crystal, in VASP (1 atoms): 48 s on 16 vCPUs (AMD EPYC).", "RPBE bands of a film, in VASP, 2 runs (5 to 11 atoms): 416 to 3,292 s each on 16 vCPUs (AMD EPYC).", "RPBE single point of a bulk crystal, in VASP (1 atoms): 27 s on 16 vCPUs (Intel Xeon).", "PBEsol bands with spin–orbit coupling of a film, in VASP, 2 runs (5 to 11 atoms): 1,266 to 17,682 s each on 16 vCPUs (AMD EPYC).", "PBEsol relaxation of a film, in VASP, which ended unfinished (11 atoms): 1,751 s on 16 vCPUs (Intel Xeon).", "PBEsol relaxation of a molecule, in VASP, 2 runs (2 atoms): 8 to 25 s each on 16 vCPUs (AMD EPYC, Intel Xeon).", "PBEsol single point of a molecule, in VASP (2 atoms): 11 s on 16 vCPUs (AMD EPYC).", "r²SCAN single point of a film, in VASP (5 atoms): 189 s on 16 vCPUs (Intel Xeon).", "r²SCAN relaxation of a molecule, in VASP, 2 runs (2 atoms): 21 to 35 s each on 16 vCPUs (AMD EPYC).", "r²SCAN single point of a molecule, in VASP (2 atoms): 20 s on 16 vCPUs (AMD EPYC).", "RPBE single point of a film, in VASP (5 atoms): 65 s on 16 vCPUs (AMD EPYC).", "RPBE relaxation of a molecule, in VASP, 2 runs (2 atoms): 7 to 18 s each on 16 vCPUs (AMD EPYC, Intel Xeon).", "RPBE single point of a molecule, in VASP (2 atoms): 19 s on 16 vCPUs (AMD EPYC)."]}